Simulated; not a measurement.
{"property": "charge levels of a point defect", "host": "β-Si₃N₄", "formula": "Si3N4", "space_group": "P6_3/m", "defect": "an interstitial H", "symbol": "H_i", "method": "The defects' values and the gaps are calculated by DFT, and not measured. The main ones are the hybrid HSE06's, with PBE0's and r²SCAN's beside them where those were obtained. The program is the DFT code, a plane-wave PAW code, at 420 eV, with one mean-value k-point in each supercell. In every functional the cell is held at r²SCAN's lattice, and the host's sites and the distances between them are r²SCAN's. At each charge r²SCAN relaxed many starts in the small cell (sites, bonds made or broken, spins and random moves), and the best of those in the main cell. HSE06 then relaxed the best few at the charges that might be stable, with further starts where a carrier might settle on one atom. PBE0, whose gap is wider, relaxed HSE06's lowest states again. Charged cells have Kumagai and Oba's correction (Phys. Rev. B 89, 195205), by our own code, with the static permittivity. Band edges are the perfect crystal's in the same functional, a hybrid's from a coarse mesh plus r²SCAN's change to a fine one, and they aren't shifted to the measured gap. As a check of the size, r²SCAN's lowest structures were relaxed again in the large cell. There is no spin–orbit coupling, dispersion term or vibrational energy. Each run's spin is collinear and fixed. Open shells with no net spin were tried only on dangling bonds in a covalent crystal, or where some moments had turned over by themselves. Holes on separate anions were mostly tried only with parallel spins, so their net spin is undecided.", "known_error": "Against 60 measured levels of pairs, most of them in Si and none a deep one in an oxide, this method's HSE06 missed by 0.09 eV on average and by at most 0.42, so close levels or spins may be in the wrong order, and 14 of the 60 came out metastable or at or beyond a band's edge. Against 18 measured binding energies HSE06 missed by 0.21 eV on average and by at most 0.74, nearly always binding too strongly. Other functionals' values weren't checked against measurements. Levels in wide-gap oxides and nitrides are probably less sure, since they move with the share of exact exchange. The large cell moved about 95% of r²SCAN's levels and bindings by 0.09 eV or less, though it tends to move a layered host's further. Searching 61 defects again, with three times the random moves, found a lower state in HSE06 for 5 of them, by 0.2 to 0.5 eV, and at 7 of 183 stable charges.", "definitions": "Each charge has the lowest sites, shape and spin that were found for it, so a level may join states on unlike sites. Levels are thermodynamic. Stable charges, structures and unlabelled values are HSE06's. A level at or just beyond an edge is of a localised state, and may lie inside the real gap, above all where HSE06's is too narrow. Another functional's values are for the same charges, from its own valence band, and may lie outside its own gap. They're left out where no such state was obtained in it, or its lowest isn't counted. A state isn't counted if a carrier has over 30% of its weight spread on the far half of the atoms, so shallow, hydrogen-like levels are missing, and such a donor or acceptor shows as charged across the gap. Nor is one in which the host breaks down at an extreme charge, by joining its anions with more holes than the parts bring or by further atoms leaving their sites, though most that have a milder charge's shape do count, as do most pairs with v_O at +2. Such states weren't searched in full. A state's energy is its cell's less the perfect cell's, with its electrons exchanged at the valence band's top and no reservoir for its atoms. Its nearest atoms are in Å from its middle. An atom's moment is the spin in its share of the cell, which can be a neighbour's dangling bond's. A small v is a vacancy.", "notes_with_values_in_HSE06_unless_they_name_another_method": [], "band_gap_eV": {"HSE06": 5.78, "PBE0": 6.54, "r2SCAN": 4.99}, "stable_charges_in_HSE06": [1, -1], "charge_transition_levels": [{"transition": "(+1/-1)", "above_valence_band_eV": {"HSE06": 3.33, "PBE0": 3.71, "r2SCAN": 2.68, "r2SCAN_in_the_large_cell": 2.68}, "below_conduction_band_in_HSE06_eV": 2.45}], "levels_of_metastable_charges_between": [{"transition": "(+1/0)", "above_valence_band_eV": {"HSE06": 3.96, "r2SCAN": 3.14}, "below_conduction_band_in_HSE06_eV": 1.82}, {"transition": "(0/-1)", "above_valence_band_eV": {"HSE06": 2.7, "r2SCAN": 2.21}, "below_conduction_band_in_HSE06_eV": 3.08}], "states": [{"method": "HSE06", "charge": 1, "stable_for_fermi_levels_eV": [0.0, 3.33], "net_spin_μB": 0, "structure": "One H lies between the sites, with 1 N at 1.07 Å.", "energy_eV": {"HSE06": -17.305}, "of_which_Kumagai_Oba_correction_eV": 0.229, "nearest_atoms": ["H 0.00 0.00 0.00", "N 0.00 0.00 -1.07", "N 0.00 0.00 1.63", "Si 1.68 0.72 -1.22", "Si -1.46 1.09 -1.22", "Si -0.21 -1.81 -1.22"]}, {"method": "HSE06", "charge": 0, "stable_for_fermi_levels_eV": null, "net_spin_μB": 1, "structure": "One H lies between the sites, with 9 N at 2.43 to 2.82 Å and 3 Si at 2.68 to 2.69 Å. Its largest moments, in μB, are 0.81 on H.", "energy_eV": {"HSE06": -13.346}, "of_which_Kumagai_Oba_correction_eV": 0}, {"method": "HSE06", "charge": -1, "stable_for_fermi_levels_eV": [3.33, 5.78], "net_spin_μB": 0, "structure": "One H lies between the sites, with 2 Si at 1.60 Å.", "energy_eV": {"HSE06": -10.649}, "of_which_Kumagai_Oba_correction_eV": 0.193, "nearest_atoms": ["H 0.00 0.00 0.00", "Si 0.82 0.46 1.29", "Si 0.82 0.46 -1.29", "N -0.71 1.29 1.49", "N -0.71 1.29 -1.49", "N 1.85 1.02 0.00", "N 0.70 -1.29 -1.53", "N 0.70 -1.29 1.53", "Si -1.52 1.65 0.00", "N -1.74 -1.50 0.00"], "next_state_found": {"method": "HSE06", "higher_by_eV": {"HSE06": 0.11}, "net_spin_μB": 0, "structure": "One H lies between the sites, with 1 Si at 1.55 Å."}}, {"method": "HSE06", "charge": -2, "stable_for_fermi_levels_eV": null, "net_spin_μB": 1, "structure": "One H lies between the sites, with 2 Si at 1.60 Å. Its largest moments, in μB, are 0.24 on Si and 0.23 on Si.", "energy_eV": {"HSE06": -4.43}, "of_which_Kumagai_Oba_correction_eV": 0.736}, {"method": "HSE06", "charge": -3, "stable_for_fermi_levels_eV": null, "net_spin_μB": 0, "structure": "One H lies between the sites, with 1 Si at 1.61 Å. Of the host's other atoms, these have drawn together: Si–N from 3.11 to 1.84 Å and Si–Si from 2.91 to 2.25 Å.", "energy_eV": {"HSE06": 0.977}, "of_which_Kumagai_Oba_correction_eV": 1.808}, {"method": "HSE06", "charge": -5, "stable_for_fermi_levels_eV": null, "net_spin_μB": 0, "structure": "One H lies between the sites, with 1 Si at 1.58 Å. Of the host's other atoms, these have drawn together: Si–Si from 2.91 to 2.24 Å, N–Si from 3.11 to 1.80 Å, Si–Si from 3.05 to 2.47 Å and Si–Si from 3.05 to 2.56 Å. Of the host's other atoms, these have drawn apart: Si–N from 1.74 to 2.32 Å.", "energy_eV": {"HSE06": 13.769}, "of_which_Kumagai_Oba_correction_eV": 4.686}], "search": {"charges_tried": [-5, -4, -3, -2, -1, 0, 1, 2, 3], "r2SCAN_relaxations_in_the_small_cell": 541, "r2SCAN_relaxations_in_the_main_cell": 45, "HSE06_relaxations": 20}, "host_crystal": {"lattice": "relaxed in r²SCAN", "primitive_cell_Å": ["0.0000 0.0000 -2.9056", "3.8027 -6.5865 0.0000", "-7.6055 0.0000 0.0000"], "atoms_Å": ["Si -4.0126 -3.9121 -2.1792", "Si 0.2099 -2.6744 -0.7264", "Si 1.3817 -5.4311 -0.7264", "Si -5.1844 -1.1554 -2.1792", "Si -2.2112 -1.5190 -2.1792", "Si -1.5916 -5.0676 -0.7264", "N -3.8027 -2.1955 -2.1792", "N 0.0000 -4.3910 -0.7264", "N -2.4278 -4.6168 -2.1792", "N -1.3750 -1.9697 -0.7264", "N -4.8211 -4.4109 -0.7264", "N 1.0184 -2.1756 -2.1792", "N 1.4094 -6.3806 -2.1792", "N -5.2121 -0.2059 -0.7264"], "static_permittivity_in_r2SCAN_xx_yy_zz": [7.7, 7.7, 7.7], "supercells": {"small": {"atoms": 84, "nearest_image_Å": 9.6}, "main": {"atoms": 168, "nearest_image_Å": 13.2, "matrix": [[0, 2, 1], [0, 1, -1], [-4, -1, 0]], "k_point": [0.105, -0.188, -0.292]}, "large": {"atoms": 336, "nearest_image_Å": 16.3}}}, "run_times": ["search of many r²SCAN relaxations, four at a time, in the small cell, 9 runs (85 atoms): 301 to 1,657 s each on 16 vCPUs (AMD EPYC).", "r²SCAN relaxation, in the main cell, 46 runs: 32 to 220 s each on 8 vCPUs (AMD EPYC).", "HSE06 band edges, in the primitive cell (14 atoms): 13 s on 32 vCPUs (AMD EPYC).", "r²SCAN band edges, in the primitive cell, 2 runs (14 atoms): 4 to 16 s each on 32 vCPUs (AMD EPYC).", "HSE06 relaxation, in the main cell, 21 runs: 5 to 13 s each on one H100.", "r²SCAN relaxation, in the large cell: 35 s on 32 vCPUs (AMD EPYC).", "r²SCAN relaxation, in the large cell, 4 runs: 5 to 9 s each on one H100.", "PBE0 relaxation, in the main cell, 5 runs: 5 to 7 s each on one H100.", "PBE0 band edges, in the primitive cell (14 atoms): 11 s on 32 vCPUs (AMD EPYC)."]}